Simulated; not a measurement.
{"material": "amorphous SiO₂/largely crystalline HfO₂ with an oxide layer of 75% Rb and 25% Ge", "family": "dipole layers between amorphous silica and largely crystalline hafnia", "design": {"dopant": "Rb", "codopant": "Ge", "share": 25}, "added_cations_1e14_per_cm2": {"Ge": 1.81, "Rb": 5.44}, "method": "Learned potentials made this structure. NEP89 quenched the two films, and PET-MAD relaxed them, and then, with every mass set to 25 u, melted the middle of the stack at 5000 K, held it at 3200 K for 4.5 ps, cooled it to 1400 K in 9 ps and then to 100 K, and relaxed it. r²SCAN at 500 eV (PAW, Γ point, dipole correction) then relaxed it for up to 12 steps, towards 0.12 eV/Å. Atoms tagged 0 stayed where the potentials put them, and those tagged 2 moved as one body. The undoped stacks' and crystalline oxides' values were calculated beforehand in the DFT code, with the same PAW files. A threshold shift is the vacuum step of a blank, which is the same stack with a layer of HfO₂, less this stack's.", "check_against_measurements": "This method missed its check: for six elements, differences between mean shifts were 0.32 V off, where 0.25 was allowed and predicting no change gives 0.44. That supports a large change's direction, and not its size. The other quantities are unchecked. No measured shift was compared for Ge. No measured shift was compared for Rb.", "limits": "There is no silicon channel, gate metal or fixed charge, and the layer was put at the interface by hand. The potentials have no explicit long-range electrostatics. PET-MAD's energies favour large dipoles more than r²SCAN's do, so it probably exaggerates differences between layers. The slab's free faces can set its gap. The melt's height is fixed by an assumed volume for each oxide, which the added thickness mostly repeats.", "note": "This is one small glass. Its step scatters from glass to glass by 0.6 to 1.2 V, depending on the layer, so only the mean of many is a prediction. A state's shares are as the DFT code divides it among the atoms, and another division would give other shares.", "zero_of_the_shifts": "The blank only adds HfO₂ to HfO₂, which should shift nothing, yet its vacuum step lies 0.26 ± 0.05 V from that of the stack with no layer, for an unknown cause. So the zero of these shifts is unsure by about that much, and those from the blank were mostly more negative than the measured ones.", "threshold_shift_of_all_cells_V": {"mean": -1.638, "standard_error": 0.102, "cells": 123, "mean_from_the_stack_with_no_layer": -1.373}, "r2SCAN": {"vacuum_step_hafnia_less_silica_eV": 1.115, "slab_gap_eV": 2.283, "highest_filled_state_shares": {"O": 0.95, "Si": 0.0, "Hf": 0.01, "Rb": 0.02, "Ge": 0.03}, "lowest_empty_state_shares": {"O": 0.61, "Si": 0.34, "Hf": 0.0, "Rb": 0.04, "Ge": 0.0}, "threshold_shift_V": -2.704, "largest_force_left_eV_per_angstrom": 0.487, "dopants": {"Ge": {"effective_coordination_number": 3.91, "oxygen_bond_angstrom": 1.762, "share_of_its_oxygens_on_Si": 0.12, "share_of_its_oxygens_on_Hf": 0.62}, "Rb": {"effective_coordination_number": 4.52, "oxygen_bond_angstrom": 2.881, "share_of_its_oxygens_on_Si": 0.76, "share_of_its_oxygens_on_Hf": 0.24}}, "Si_O_Si_bridges": 44, "oxygens_on_one_Si": 8, "O_O_bonds": 0}, "structure_from_the_learned_potentials": {"cell_angstrom": [10.5, 10.5, 29.0], "elements": "O Si O O Si O O O O O O O Si Si O O Si Si O O Si O O O O O O Si Si O Si Si O Si Si Si O Si O O O Si Si O O O O O Si Si O O Si Si O O O O O O Si O O O O Si O O O O Si O O O O Hf O O Hf O O O O O O O Hf O O O O O O Hf O O O O Hf O O O Hf Hf O O Hf Hf O O O O O O O O Hf O Hf O Hf Hf O Hf O Hf O Hf O Hf Hf O Hf O O Hf O Hf Hf O O Hf O Hf Rb O O Rb Ge Ge O O Rb Rb Rb O Rb O O", "tags": "111010100010011100000100100111111011000101011111000100100001010010110010122222112211112221212122112212111122211111121222122221212111212122211211111111111111111", "positions_angstrom": [[4.258, 9.533, 18.531], [0.672, 0.84, 11.846], [9.463, 1.061, 11.639], [10.174, 3.996, 5.035], [2.807, 3.06, 11.572], [6.128, 1.006, 5.513], [5.399, 1.777, 9.688], [4.032, 7.667, 8.136], [0.287, 7.834, 7.351], [8.171, 8.088, 7.7], [4.032, 1.99, 11.923], [9.475, 1.37, 5.426], [5.433, 10.312, 6.407], [3.268, 7.088, 9.5], [9.581, 8.203, 9.729], [7.9, 9.414, 11.157], [9.619, 8.668, 8.1], [2.504, 10.096, 6.668], [2.319, 4.42, 5.413], [2.261, 8.677, 5.866], [0.765, 8.012, 5.806], [7.094, 7.136, 9.79], [1.303, 0.606, 6.296], [10.314, 9.224, 5.195], [8.251, 6.92, 12.017], [5.412, 8.695, 6.089], [7.575, 3.194, 5.337], [3.943, 9.875, 16.888], [4.999, 1.031, 11.054], [4.229, 6.336, 10.557], [6.897, 6.698, 13.179], [8.015, 0.512, 11.122], [0.382, 4.064, 9.285], [4.936, 7.294, 6.832], [4.094, 5.922, 12.202], [2.068, 4.41, 8.9], [6.409, 2.52, 7.639], [6.594, 1.3, 8.7], [6.242, 6.45, 7.279], [2.764, 3.412, 9.984], [8.523, 5.543, 8.259], [8.233, 7.905, 10.725], [10.264, 0.127, 6.08], [7.919, 1.105, 9.576], [2.117, 6.003, 9.158], [0.962, 10.378, 13.027], [5.711, 5.689, 12.519], [6.359, 8.131, 13.454], [9.132, 2.937, 5.743], [0.816, 5.0, 5.667], [6.099, 10.469, 7.89], [2.482, 8.302, 10.247], [6.217, 2.586, 6.014], [9.75, 4.507, 8.132], [2.522, 0.062, 16.51], [9.269, 3.171, 7.347], [0.504, 5.069, 7.265], [4.152, 6.164, 5.955], [0.719, 6.55, 5.103], [4.057, 10.28, 10.591], [3.755, 4.588, 6.186], [3.361, 4.397, 12.288], [2.544, 9.824, 8.261], [3.454, 4.271, 7.75], [1.386, 2.382, 12.021], [7.463, 6.754, 8.272], [3.204, 6.9, 13.003], [6.489, 0.88, 11.78], [3.888, 0.28, 6.266], [4.923, 3.544, 5.687], [2.601, 9.88, 9.884], [9.679, 10.195, 7.543], [9.631, 9.42, 18.309], [2.736, 2.472, 21.945], [0.01, 2.463, 22.14], [4.14, 7.713, 22.435], [2.768, 0.715, 23.896], [8.02, 0.715, 23.897], [0.082, 7.662, 18.788], [1.084, 5.93, 18.21], [0.004, 5.96, 22.144], [8.014, 4.214, 23.911], [5.086, 0.516, 16.745], [3.804, 4.231, 20.215], [7.606, 1.88, 15.383], [9.14, 6.159, 18.514], [9.387, 4.21, 22.436], [2.764, 4.212, 23.906], [0.329, 0.708, 23.955], [7.562, 5.801, 14.376], [2.728, 5.958, 21.948], [9.92, 0.794, 16.366], [7.977, 5.958, 21.95], [7.779, 6.278, 19.885], [7.987, 2.474, 21.95], [0.011, 9.458, 22.136], [6.632, 0.562, 20.287], [6.778, 8.105, 19.339], [1.478, 2.463, 23.528], [8.017, 7.711, 23.901], [1.377, 7.616, 20.3], [5.576, 7.718, 23.965], [5.209, 7.424, 18.127], [7.949, 2.255, 19.874], [9.004, 4.722, 16.461], [6.74, 6.89, 16.873], [4.14, 4.214, 22.435], [6.729, 2.466, 23.532], [5.257, 9.463, 22.143], [8.848, 2.711, 18.096], [9.255, 0.771, 20.344], [4.425, 8.417, 16.391], [9.146, 7.859, 20.365], [1.215, 4.179, 19.98], [6.1, 5.609, 19.179], [0.326, 7.711, 23.96], [4.951, 4.212, 18.284], [5.58, 0.714, 23.958], [9.392, 7.709, 22.432], [5.573, 4.214, 23.964], [8.096, 9.67, 19.713], [4.146, 0.716, 22.432], [2.765, 7.711, 23.903], [6.724, 5.963, 23.535], [5.261, 2.467, 22.142], [5.296, 1.004, 18.797], [5.253, 5.966, 22.149], [2.672, 9.298, 19.871], [2.734, 9.462, 21.947], [2.512, 5.873, 19.774], [0.842, 0.325, 17.669], [1.522, 0.537, 19.612], [1.477, 9.458, 23.528], [0.986, 2.498, 18.075], [7.986, 9.461, 21.948], [2.354, 2.463, 19.707], [0.323, 4.21, 23.962], [9.397, 0.71, 22.43], [6.727, 9.463, 23.53], [3.901, 0.792, 20.321], [1.614, 8.888, 18.15], [1.473, 5.958, 23.532], [3.946, 7.579, 20.185], [10.224, 4.297, 18.418], [6.022, 4.402, 9.971], [6.017, 4.351, 16.567], [6.201, 2.832, 19.099], [3.876, 9.292, 13.709], [7.422, 5.407, 16.155], [8.38, 1.516, 16.832], [3.796, 5.92, 18.084], [3.801, 2.477, 18.251], [5.17, 2.516, 14.739], [7.417, 9.288, 15.582], [0.673, 7.668, 12.68], [7.473, 0.554, 18.072], [9.998, 2.98, 14.425], [8.897, 4.194, 20.181], [1.375, 0.288, 10.422]]}, "structure_after_r2SCAN": {"cell_angstrom": [10.5, 10.5, 29.0], "elements": "O Si O O Si O O O O O O O Si Si O O Si Si O O Si O O O O O O Si Si O Si Si O Si Si Si O Si O O O Si Si O O O O O Si Si O O Si Si O O O O O O Si O O O O Si O O O O Si O O O O Hf O O Hf O O O O O O O Hf O O O O O O Hf O O O O Hf O O O Hf Hf O O Hf Hf O O O O O O O O Hf O Hf O Hf Hf O Hf O Hf O Hf O Hf Hf O Hf O O Hf O Hf Hf O O Hf O Hf Rb O O Rb Ge Ge O O Rb Rb Rb O Rb O O", "tags": "111010100010011100000100100111111011000101011111000100100001010010110010122222112211112221212122112212111122211111121222122221212111212122211211111111111111111", "positions_angstrom": [[5.41, 10.656, 18.644], [0.715, 0.876, 11.881], [9.51, 1.109, 11.599], [10.174, 3.996, 5.035], [2.874, 3.123, 11.623], [6.128, 1.006, 5.513], [5.412, 1.78, 9.691], [4.032, 7.667, 8.136], [0.287, 7.834, 7.351], [8.171, 8.088, 7.7], [4.134, 2.099, 11.944], [9.475, 1.37, 5.426], [5.433, 10.312, 6.407], [3.258, 7.113, 9.51], [9.614, 8.23, 9.705], [7.892, 9.528, 10.965], [9.619, 8.668, 8.1], [2.504, 10.096, 6.668], [2.319, 4.42, 5.413], [2.261, 8.677, 5.866], [0.765, 8.012, 5.806], [7.117, 7.161, 9.784], [1.303, 0.606, 6.296], [10.314, 9.224, 5.195], [8.242, 7.121, 12.014], [5.412, 8.695, 6.089], [7.575, 3.194, 5.337], [5.064, 11.029, 17.012], [5.042, 1.077, 11.092], [4.214, 6.366, 10.582], [6.842, 7.108, 13.125], [8.067, 0.603, 11.063], [0.396, 4.066, 9.277], [4.936, 7.294, 6.832], [4.032, 6.074, 12.246], [2.094, 4.427, 8.928], [6.409, 2.52, 7.639], [6.594, 1.3, 8.7], [6.242, 6.45, 7.279], [2.792, 3.464, 10.029], [8.523, 5.543, 8.259], [8.255, 8.002, 10.674], [10.264, 0.127, 6.08], [7.954, 1.21, 9.527], [2.123, 6.021, 9.146], [0.924, 10.396, 13.063], [5.659, 5.985, 12.597], [6.314, 8.579, 13.213], [9.132, 2.937, 5.743], [0.816, 5.0, 5.667], [6.099, 10.469, 7.89], [2.521, 8.343, 10.241], [6.217, 2.586, 6.014], [9.75, 4.507, 8.132], [3.644, 1.249, 16.677], [9.269, 3.171, 7.347], [0.504, 5.069, 7.265], [4.152, 6.164, 5.955], [0.719, 6.55, 5.103], [4.075, 10.344, 10.627], [3.755, 4.588, 6.186], [3.376, 4.496, 12.33], [2.544, 9.824, 8.261], [3.454, 4.271, 7.75], [1.468, 2.407, 12.068], [7.463, 6.754, 8.272], [3.104, 7.02, 13.048], [6.576, 0.986, 11.767], [3.888, 0.28, 6.266], [4.923, 3.544, 5.687], [2.631, 9.917, 9.906], [9.679, 10.195, 7.543], [10.832, 10.537, 18.422], [3.923, 3.578, 22.073], [1.197, 3.57, 22.268], [5.327, 8.819, 22.563], [3.955, 1.821, 24.024], [9.207, 1.822, 24.024], [1.252, 8.744, 18.883], [2.306, 6.984, 18.407], [1.191, 7.066, 22.272], [9.201, 5.32, 24.039], [6.261, 1.62, 16.885], [4.998, 5.354, 20.385], [8.713, 2.925, 15.469], [10.333, 7.165, 18.516], [10.574, 5.317, 22.563], [3.951, 5.318, 24.034], [1.516, 1.815, 24.083], [7.469, 6.316, 14.368], [3.914, 7.064, 22.076], [11.138, 2.077, 16.519], [9.164, 7.064, 22.078], [9.022, 7.337, 19.956], [9.174, 3.58, 22.078], [1.198, 10.564, 22.264], [7.815, 1.613, 20.384], [8.024, 9.217, 19.29], [2.665, 3.569, 23.656], [9.204, 8.817, 24.029], [2.537, 8.737, 20.409], [6.762, 8.824, 24.093], [6.363, 8.546, 18.207], [9.154, 3.392, 19.96], [9.848, 6.224, 15.786], [7.591, 7.964, 16.733], [5.327, 5.321, 22.563], [7.916, 3.572, 23.66], [6.444, 10.569, 22.271], [9.967, 4.071, 18.108], [10.44, 1.898, 20.443], [5.446, 9.569, 16.456], [10.329, 8.924, 20.447], [2.44, 5.281, 20.273], [7.299, 6.789, 19.26], [1.512, 8.818, 24.088], [6.111, 5.313, 18.537], [6.767, 1.821, 24.086], [10.579, 8.815, 22.56], [6.76, 5.32, 24.092], [9.273, 10.776, 19.836], [5.333, 1.822, 22.559], [3.952, 8.817, 24.03], [7.911, 7.07, 23.663], [6.448, 3.573, 22.27], [6.484, 2.117, 18.935], [6.44, 7.072, 22.277], [3.837, 10.393, 20.002], [3.922, 10.568, 22.075], [3.736, 7.022, 19.955], [1.953, 1.422, 17.853], [2.699, 1.611, 19.768], [2.664, 10.565, 23.655], [2.149, 3.608, 18.36], [9.174, 10.568, 22.076], [3.583, 3.517, 19.919], [1.51, 5.316, 24.089], [10.584, 1.817, 22.558], [7.914, 10.569, 23.657], [5.077, 1.899, 20.451], [2.785, 9.969, 18.248], [2.66, 7.064, 23.66], [5.119, 8.7, 20.324], [11.577, 5.353, 18.777], [6.218, 4.398, 10.381], [7.083, 5.277, 16.817], [7.339, 3.95, 19.403], [3.834, 9.398, 14.126], [8.168, 6.435, 16.017], [9.553, 2.733, 16.921], [4.968, 7.032, 18.246], [4.969, 3.575, 18.428], [6.16, 3.618, 14.91], [7.888, 10.299, 15.046], [0.561, 7.764, 13.764], [8.704, 1.823, 18.23], [10.976, 4.056, 14.381], [10.123, 5.309, 20.356], [1.418, 0.335, 10.451]]}, "run_times": ["melt and quench of 2 cells with the learned potential PET-MAD, 64 runs (159 atoms): 2,054 to 6,371 s each on 4 vCPUs (AMD EPYC, Intel Xeon).", "r²SCAN relaxation, 125 runs (159 atoms): 105 to 773 s each on 16 vCPUs (AMD EPYC, Intel Xeon).", "HSE06 single point, 4 runs (159 atoms): 440 to 1,208 s each on 16 vCPUs (AMD EPYC, Intel Xeon)."]}